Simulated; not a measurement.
{"formula": "Cu2CoGeSe4", "space_group": "I-42m", "property": "Bader charges", "method": {"name": "r²SCAN, with Bader's analysis of the density", "program": "our DFT code", "known_error": "In our tests on over 100 crystals, our DFT code's and VASP's mean charges of an element differed by 0.01 e in the median, and by about 0.3 e at most, in perchlorates, where our DFT code's match a calculation with all the electrons."}, "notes": ["A Bader charge is not an oxidation state: in a salt it's usually smaller, and in an alloy it also counts how the atoms share the space.", "Our own script averages the atoms' charges, and gives any maximum of the density on a bond between two like atoms of a non-metal or metalloid to those atoms.", "The remaining notes are on the crystal's structure and ground state.", "r²SCAN can choose the wrong magnetic order, or give one to a crystal that really has none."], "caution": "The crystal's structure or ground state is in some doubt; see the notes after the results.", "values": {"mean_charges_e": {"Cu": 0.43, "Co": 0.77, "Ge": 0.94, "Se": -0.64}, "mean_basin_volumes_Å3": {"Cu": 14.8, "Co": 14.5, "Ge": 16.7, "Se": 27.5}}, "structure": {"cell": {"a": 5.549, "c": 11.094}, "sites": [["Cu", "4d", 0, 0.5, 0.25], ["Co", "2a", 0, 0, 0], ["Ge", "2b", 0, 0, 0.5], ["Se", "8i", 0.2497, 0.2497, 0.1275]], "relaxed_in": "r²SCAN", "starting_structure": "a calculated one from the Alexandria database"}, "ground_state": {"method": "r²SCAN", "program": "our DFT code", "energy_above_hull_meV_per_atom": 12, "magnetic_order": "antiferromagnetic"}, "notes_on_the_results": {"notes": ["The remaining notes are on the crystal's structure and ground state.", "Another structure of this formula, one from the Materials Project in space group I-4, lies 10 meV per atom below the crystal.", "Without a U, the gap in r²SCAN of a compound with moments on an open d shell can be several times too narrow."]}, "run_times": {"this_property": ["Our DFT code, r²SCAN single point with Bader charges (16 atoms, 120 k-points, spin-polarised): 57 s on 16 vCPUs (Intel Xeon)."]}}